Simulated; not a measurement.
{"formula": "Ba3AlP3", "space_group": "Cmce", "property": "electric field gradients and quadrupole couplings", "method": {"name": "r²SCAN+rVV10", "program": "dft", "known_error": "In our tests on 74 crystals, 83 quadrupole couplings of various elements lay typically 10% from the measured ones, and within 25% four times in five, though small ones can be far off."}, "notes": ["The gradients are for atoms at rest. Vzz is the tensor's principal value of largest size. A coupling is the size of eQVzz/h, for the isotope's tabulated quadrupole moment Q (Stone, IAEA, INDC(NDS)-0833, 2021). A site's number counts its element's sites in the structure's order."], "caution": "Some of these results are doubtful; see the notes after them.", "structure": {"cell": {"a": 19.324, "b": 6.753, "c": 12.98}, "sites": [["Ba", "8f", 0, 0.1619, 0.1561], ["Ba", "16g", 0.1759, 0.1831, 0.8699], ["Al", "8d", 0.4183, 0, 0], ["P", "8f", 0, 0.2032, 0.4081], ["P", "16g", 0.155, 0.1849, 0.6172]], "relaxed_in": "r²SCAN+rVV10", "starting_structure": "a measured one from the Crystallography Open Database"}, "values": {"sites": {"Ba1": {"Vzz_1e21_V_per_m2": 7.45, "asymmetry": 0.08, "isotope": "137Ba", "quadrupole_coupling_size_MHz": 42.5, "highest_NQR_line_MHz": 21.3}, "Ba2": {"Vzz_1e21_V_per_m2": 5.53, "asymmetry": 0.82, "isotope": "137Ba", "quadrupole_coupling_size_MHz": 31.5, "highest_NQR_line_MHz": 17.4}, "Al": {"Vzz_1e21_V_per_m2": 0.5, "asymmetry": 0.37, "Vzz_axis": "at 41° to its shortest bond (to P)", "isotope": "27Al", "quadrupole_coupling_size_MHz": 1.77, "highest_NQR_line_MHz": 0.518}, "P1": {"Vzz_1e21_V_per_m2": -2.5, "asymmetry": 0.93}, "P2": {"Vzz_1e21_V_per_m2": 3.27, "asymmetry": 0.57}}}, "ground_state": {"method": "r²SCAN+rVV10", "program": "dft", "energy_above_hull_meV_per_atom": 0, "magnetic_order": "none"}, "notes_on_the_results": {"notes": ["By Löwdin's projections, Al's p orbital along the axis of Vzz holds 0.62 electrons, and the two across it 0.63 each on average. These counts move charge from anions to cations, so they compare only between sites with like neighbours, and to about 0.03 electron. In our tests an imbalance of under 0.2 electron followed the gradient poorly.", "Where the asymmetry is near 1, Vzz's sign and axis say little.", "The remaining notes are on the crystal's structure and ground state.", "At its size, the gap in r²SCAN+rVV10 is typically 20 to 40% too narrow, by our tests, and can be under half the real one."]}, "run_times": {"this_property": ["r²SCAN+rVV10 single point with electric field gradients (28 atoms, 48 k-points): 26 s on 16 vCPUs (AMD EPYC).", "r²SCAN+rVV10 single point (28 atoms, 48 k-points): 21 s on 16 vCPUs (AMD EPYC).", "Together these used 13 vCPU-minutes."]}}